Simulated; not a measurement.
{"formula": "TlAgNpS3", "space_group": "Cmcm", "property": "effective masses", "method": {"name": "r²SCAN without spin–orbit coupling or phonons, as the bare bands' conductivity masses, averaged over each edge's carriers at 300 K", "program": "The DFT code and BoltzTraP2 26.3.1", "known_error": "We have no test on magnets or on bands as narrow as its electrons', whose masses depend strongly on the functional, and whose real carriers often hop as small polarons."}, "notes": ["A carrier's mass is the harmonic mean over directions.", "The distance to the next band is the least at one k-point, among the states within 0.1 eV of the edge.", "The masses are averaged over magnetic domains.", "The moments are held in their order, which a real crystal may have lost at 300 K. Another order, even of nearly the same energy, can halve or double a heavy mass.", "In reality an actinide's 5f bands are much changed by spin–orbit coupling and by correlation, which are left out, so the figures for any edge that is made of them are only a rough guide.", "The remaining notes are on the crystal's structure and ground state.", "A partly filled 5f shell has several states in r²SCAN, and a calculation can end in one that is up to 0.1 eV per atom above the lowest, with another gap and another ranking of the magnetic orders.", "The ground state's moments on neptunium are the spins alone, without the orbital moments that spin–orbit coupling brings. The real moments on neptunium, and their order, may be quite different, or they may vanish.", "r²SCAN puts the filled 5f levels of neptunium too high and the empty ones too low, so the real gap may be much wider than r²SCAN's.", "r²SCAN can choose the wrong magnetic order, or give one to a crystal that really has none."], "caution": "Some of these results are doubtful; see the notes after them.", "values": {"electron_mass_mₑ": 4.0, "electron_masses_by_direction_mₑ": {"along c": 2.5, "along a": 4.3, "along b": 7.6}, "electron_density_of_states_mass_mₑ": 5.2, "effective_density_of_conduction_states_at_300_K_per_cm3": 3e+20, "distance_to_the_next_conduction_band_of_its_spin_eV": 0.0, "hole_mass_mₑ": 2.3, "hole_masses_by_direction_mₑ": {"along c": 1.2, "along b": 3.9, "along a": 4.3}, "hole_density_of_states_mass_mₑ": 3.9, "effective_density_of_valence_states_at_300_K_per_cm3": 1.9e+20, "distance_to_the_next_valence_band_of_its_spin_eV": 0.1}, "structure": {"cell": {"a": 4.086, "b": 13.885, "c": 10.577}, "sites": [["Tl", "4c", 0, 0.2718, 0.25], ["Ag", "4c", 0, 0.563, 0.25], ["Np", "4a", 0, 0, 0], ["S", "4c", 0, 0.9452, 0.25], ["S", "8f", 0, 0.3724, 0.5329]], "relaxed_in": "r²SCAN", "starting_structure": "a calculated one from the Open Quantum Materials Database"}, "ground_state": {"method": "r²SCAN", "program": "dft", "energy_above_hull_meV_per_atom": 0, "magnetic_order": "antiferromagnetic"}, "notes_on_the_results": {"notes": ["The gap of these bands, 0.96 eV, is well under HSE06's, 1.84, so their edges may be other states than the real ones, or have other shapes.", "The magnetic cell is twice as large as the crystal's primitive cell. That folds the bands, so the next band can be the same one, brought from another wavevector."]}, "run_times": {"this_property": ["r²SCAN single point with band energies, 7 runs (24 atoms, 72 k-points, spin-polarised): from 3.5 min (bands at 32 k-points) to 15 min (bands at 253 k-points) on 16 vCPUs (AMD EPYC), summing to 46 min.", "BoltzTraP2, band interpolation and Boltzmann transport (24 atoms, 24 bands, 485 irreducible k-points): 18 s on 4 vCPUs (AMD EPYC).", "Together these used 12 vCPU-hours."]}}